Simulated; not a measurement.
{"material": "amorphous SiO₂/largely crystalline HfO₂ with an oxide layer of 75% Nb and 25% Dy", "family": "dipole layers between amorphous silica and largely crystalline hafnia", "design": {"dopant": "Dy", "codopant": "Nb", "share": 75}, "added_cations_1e14_per_cm2": {"Dy": 1.81, "Nb": 5.44}, "method": "Learned potentials made this structure. NEP89 quenched the two films, and PET-MAD relaxed them, and then, with every mass set to 25 u, melted the middle of the stack at 5000 K, held it at 3200 K for 4.5 ps, cooled it to 1400 K in 9 ps and then to 100 K, and relaxed it. r²SCAN in our DFT code at 500 eV (PAW, Γ point, dipole correction) then relaxed it for up to 12 steps, towards 0.12 eV/Å. Atoms tagged 0 stayed where the potentials put them, and those tagged 2 moved as one body. The undoped stacks' and crystalline oxides' values were calculated beforehand in our DFT code, with the same PAW files. A threshold shift is the vacuum step of a blank, which is the same stack with a layer of HfO₂, less this stack's. The learned potential is poor for open 4f shells, so it melted Y in place of Dy, and only the DFT relaxation tells the two apart. There Dy is trivalent, with its 4f electrons held in the core, so their levels are left out of the gap.", "check_against_measurements": "This method missed its check: for six elements, differences between mean shifts were 0.32 V off, where 0.25 was allowed and predicting no change gives 0.44. That supports a large change's direction, and not its size. The other quantities are unchecked. Measured with Dy alone, in other stacks: about −0.25 V from a 1 nm cap, of which an unknown share reached the interface (Van Elshocht et al., Journal of Vacuum Science and Technology B 27, 209, 2009). No measured shift was compared for Nb.", "limits": "There is no silicon channel, gate metal or fixed charge, and the layer was put at the interface by hand. The potentials have no explicit long-range electrostatics. PET-MAD's energies favour large dipoles more than r²SCAN's do, so it probably exaggerates differences between layers. The slab's free faces can set its gap. The melt's height is fixed by an assumed volume for each oxide, which the added thickness mostly repeats.", "note": "This is one small glass. Its step scatters from glass to glass by 0.6 to 1.2 V, depending on the layer, so only the mean of many is a prediction. A state's shares are as our DFT code divides it among the atoms, and another division would give other shares.", "caution": "Some of these results are doubtful; see the notes after them.", "zero_of_the_shifts": "The blank only adds HfO₂ to HfO₂, which should shift nothing, yet its vacuum step lies 0.26 ± 0.05 V from that of the stack with no layer, for an unknown cause. So the zero of these shifts is unsure by about that much, and those from the blank were mostly more negative than the measured ones. This layer's mean shift is negative from the blank and positive from the stack with no layer, so the calculation doesn't show which way it moves a threshold.", "threshold_shift_of_all_cells_V": {"mean": -0.151, "standard_error": 0.07, "cells": 128, "mean_from_the_stack_with_no_layer": 0.113}, "r2SCAN": {"vacuum_step_hafnia_less_silica_eV": -2.404, "slab_gap_eV": 2.825, "highest_filled_state_shares": {"O": 0.95, "Si": 0.04, "Hf": 0.0, "Nb": 0.0, "Dy": 0.01}, "lowest_empty_state_shares": {"O": 0.32, "Si": 0.0, "Hf": 0.06, "Nb": 0.62, "Dy": 0.0}, "threshold_shift_V": 0.543, "largest_force_left_eV_per_angstrom": 0.089, "dopants": {"Dy": {"effective_coordination_number": 5.6, "oxygen_bond_angstrom": 2.277, "share_of_its_oxygens_on_Si": 0.27, "share_of_its_oxygens_on_Hf": 0.36}, "Nb": {"effective_coordination_number": 4.5, "oxygen_bond_angstrom": 1.904, "share_of_its_oxygens_on_Si": 0.16, "share_of_its_oxygens_on_Hf": 0.56}}, "Si_O_Si_bridges": 44, "oxygens_on_one_Si": 8, "O_O_bonds": 0}, "structure_from_the_learned_potentials": {"cell_angstrom": [10.5, 10.5, 30.0], "elements": "O O O O Si O Si O O O O O Si O O Si Si Si O Si Si O O O Si O Si O O Si O O O Si O O O O O Si Si O O Si O O O O O Si Si O O O O O O Si Si O Si O O O Si Si O O Si O O Si O Hf Hf O O O O O O O O O O O O Hf O O Hf Hf O O O Hf Hf O O Hf O Hf Hf O Hf Hf Hf Hf O O Hf O Hf O O O O O O O O O O Hf O O O O Hf Hf Hf Hf O O O O Hf O Hf O O Hf O O Nb O O Nb O Nb O O O O Nb O Nb O O O Nb O Dy Dy O O O O O O", "tags": "01001111001000010100011011110001001000001110110010001011111100011010110121211222221112211222122211121112112111222212111121112122211212222221211111111111111111111111111111", "positions_angstrom": [[7.958, 3.794, 7.847], [6.363, 8.648, 10.158], [5.118, 6.359, 5.547], [9.864, 5.05, 6.296], [2.91, 9.652, 9.795], [0.851, 2.784, 10.034], [3.135, 4.508, 11.23], [6.156, 10.182, 12.413], [9.252, 0.925, 7.998], [0.346, 1.408, 5.865], [4.671, 4.586, 11.64], [6.62, 9.999, 7.861], [1.799, 3.466, 8.809], [5.679, 4.941, 7.636], [5.818, 0.955, 5.688], [3.072, 8.086, 14.316], [1.825, 1.175, 6.543], [6.927, 7.352, 10.947], [1.164, 7.209, 6.754], [4.845, 2.131, 6.239], [5.746, 4.946, 6.003], [6.364, 3.581, 9.905], [6.946, 2.129, 12.36], [1.703, 10.051, 6.548], [0.865, 1.304, 10.748], [6.646, 7.622, 12.522], [5.992, 8.864, 13.32], [6.09, 6.162, 10.276], [5.318, 7.782, 7.876], [0.31, 5.913, 7.328], [3.46, 8.271, 6.202], [0.561, 1.408, 12.367], [8.858, 8.914, 9.027], [5.643, 9.071, 8.81], [2.958, 8.543, 10.98], [2.117, 8.838, 8.627], [7.311, 4.863, 5.538], [4.976, 3.59, 5.487], [1.847, 2.175, 7.831], [2.095, 8.552, 7.029], [9.612, 7.574, 9.668], [9.983, 9.486, 18.937], [7.678, 0.547, 10.258], [9.296, 1.217, 6.369], [6.726, 9.018, 14.78], [3.078, 3.883, 9.716], [4.357, 10.012, 9.128], [9.771, 6.56, 8.353], [8.497, 7.062, 10.709], [6.4, 3.652, 8.32], [5.002, 7.804, 6.276], [8.697, 2.614, 5.793], [0.473, 7.668, 10.64], [8.28, 0.032, 5.819], [8.514, 10.432, 16.608], [10.266, 0.273, 10.196], [2.338, 5.917, 11.19], [8.924, 0.036, 9.331], [7.336, 0.683, 11.87], [2.591, 3.644, 12.544], [6.719, 10.214, 6.224], [3.318, 1.574, 5.965], [5.481, 2.404, 7.749], [3.382, 6.988, 15.484], [9.888, 0.919, 13.426], [8.514, 4.124, 6.35], [2.274, 0.528, 10.385], [6.064, 8.851, 5.599], [6.168, 4.727, 11.031], [10.455, 10.188, 14.382], [1.253, 4.799, 8.06], [1.876, 7.441, 11.495], [6.205, 2.451, 22.69], [8.663, 9.459, 20.422], [7.67, 2.448, 24.082], [9.822, 2.336, 18.807], [2.252, 4.266, 20.516], [0.952, 5.951, 22.693], [0.953, 9.455, 22.689], [0.955, 2.454, 22.699], [8.928, 9.464, 22.492], [3.716, 7.705, 24.448], [4.919, 4.103, 17.177], [7.512, 0.66, 20.626], [7.05, 6.106, 19.045], [6.522, 4.196, 24.512], [3.68, 9.465, 22.493], [0.799, 0.714, 19.156], [5.125, 4.144, 14.272], [3.715, 4.203, 24.459], [5.092, 7.699, 22.983], [7.675, 5.948, 24.081], [8.766, 5.075, 14.99], [1.278, 7.704, 24.502], [8.931, 2.452, 22.5], [5.086, 0.701, 22.982], [6.154, 4.271, 18.945], [4.564, 2.086, 18.654], [5.769, 0.412, 17.111], [10.336, 0.704, 22.984], [4.779, 0.79, 20.875], [3.521, 5.654, 16.924], [3.269, 9.429, 20.415], [6.528, 7.699, 24.508], [3.372, 5.916, 20.363], [5.981, 0.6, 19.23], [7.675, 9.452, 24.078], [3.374, 2.463, 20.314], [0.577, 8.091, 16.86], [1.873, 2.486, 18.842], [2.425, 5.951, 24.078], [6.202, 9.45, 22.693], [2.423, 2.452, 24.087], [8.962, 4.203, 24.456], [7.467, 7.787, 20.674], [1.271, 0.701, 24.511], [2.622, 4.396, 15.59], [7.556, 4.2, 20.53], [2.264, 0.726, 20.626], [10.06, 4.215, 20.729], [8.962, 0.7, 24.457], [7.25, 9.362, 18.783], [4.827, 4.162, 20.617], [8.631, 6.001, 20.416], [6.519, 0.701, 24.508], [8.452, 7.465, 16.616], [3.713, 0.704, 24.455], [1.274, 4.205, 24.513], [10.34, 7.704, 22.98], [8.569, 2.432, 20.395], [0.688, 7.828, 18.963], [10.339, 4.2, 22.988], [4.775, 7.596, 20.847], [8.929, 5.954, 22.496], [8.967, 7.705, 24.449], [3.682, 5.949, 22.496], [2.424, 9.456, 24.077], [3.68, 2.456, 22.501], [5.087, 4.197, 22.987], [5.869, 7.902, 17.321], [6.204, 5.947, 22.696], [0.698, 4.146, 18.988], [2.208, 7.586, 20.389], [7.078, 2.364, 18.795], [7.355, 8.97, 16.552], [10.056, 0.733, 20.846], [1.981, 7.624, 13.151], [5.229, 2.115, 16.603], [1.97, 9.509, 18.798], [9.013, 5.503, 16.704], [8.707, 0.191, 12.618], [7.269, 4.835, 12.153], [10.427, 4.221, 17.043], [9.356, 2.107, 14.41], [0.806, 9.702, 15.967], [2.466, 9.382, 15.151], [3.496, 3.495, 14.248], [10.038, 7.701, 20.808], [4.586, 6.142, 18.734], [2.06, 5.76, 18.345], [5.996, 7.769, 19.221], [0.669, 0.736, 16.992], [7.461, 3.584, 13.796], [8.972, 2.117, 16.658], [6.833, 2.466, 15.787], [4.428, 8.565, 13.609], [3.904, 1.879, 15.268], [7.759, 4.391, 17.413], [9.909, 6.093, 18.791], [4.746, 9.399, 19.13]]}, "structure_after_r2SCAN": {"cell_angstrom": [10.5, 10.5, 30.0], "elements": "O O O O Si O Si O O O O O Si O O Si Si Si O Si Si O O O Si O Si O O Si O O O Si O O O O O Si Si O O Si O O O O O Si Si O O O O O O Si Si O Si O O O Si Si O O Si O O Si O Hf Hf O O O O O O O O O O O O Hf O O Hf Hf O O O Hf Hf O O Hf O Hf Hf O Hf Hf Hf Hf O O Hf O Hf O O O O O O O O O O Hf O O O O Hf Hf Hf Hf O O O O Hf O Hf O O Hf O O Nb O O Nb O Nb O O O O Nb O Nb O O O Nb O Dy Dy O O O O O O", "tags": "01001111001000010100011011110001001000001110110010001011111100011010110121211222221112211222122211121112112111222212111121112122211212222221211111111111111111111111111111", "positions_angstrom": [[7.958, 3.794, 7.847], [6.395, 8.642, 10.133], [5.118, 6.359, 5.547], [9.864, 5.05, 6.296], [2.913, 9.655, 9.783], [0.861, 2.796, 10.031], [3.132, 4.52, 11.134], [6.088, 10.185, 12.279], [9.252, 0.925, 7.998], [0.346, 1.408, 5.865], [4.648, 4.636, 11.617], [6.62, 9.999, 7.861], [1.799, 3.466, 8.809], [5.679, 4.941, 7.636], [5.818, 0.955, 5.688], [3.06, 8.044, 14.193], [1.825, 1.175, 6.543], [6.934, 7.322, 10.886], [1.164, 7.209, 6.754], [4.845, 2.131, 6.239], [5.746, 4.946, 6.003], [6.337, 3.568, 9.902], [6.912, 2.118, 12.295], [1.703, 10.051, 6.548], [0.876, 1.3, 10.705], [6.619, 7.59, 12.451], [5.946, 8.859, 13.173], [6.082, 6.152, 10.197], [5.318, 7.782, 7.876], [0.31, 5.913, 7.328], [3.46, 8.271, 6.202], [0.562, 1.377, 12.316], [8.858, 8.914, 9.027], [5.643, 9.071, 8.81], [2.955, 8.544, 10.963], [2.117, 8.838, 8.627], [7.311, 4.863, 5.538], [4.976, 3.59, 5.487], [1.847, 2.175, 7.831], [2.095, 8.552, 7.029], [9.605, 7.573, 9.649], [9.959, 9.374, 18.661], [7.666, 0.572, 10.19], [9.296, 1.217, 6.369], [6.719, 9.034, 14.6], [3.126, 3.875, 9.64], [4.357, 10.012, 9.128], [9.771, 6.56, 8.353], [8.503, 7.028, 10.682], [6.4, 3.652, 8.32], [5.002, 7.804, 6.276], [8.697, 2.614, 5.793], [0.457, 7.688, 10.615], [8.28, 0.032, 5.819], [8.526, 10.361, 16.425], [10.274, 0.271, 10.166], [2.326, 5.917, 11.087], [8.926, 0.034, 9.309], [7.296, 0.678, 11.784], [2.564, 3.584, 12.372], [6.719, 10.214, 6.224], [3.318, 1.574, 5.965], [5.481, 2.404, 7.749], [3.395, 6.899, 15.302], [9.864, 0.858, 13.308], [8.514, 4.124, 6.35], [2.287, 0.538, 10.359], [6.064, 8.851, 5.599], [6.142, 4.739, 10.989], [10.44, 10.087, 14.208], [1.253, 4.799, 8.06], [1.862, 7.432, 11.427], [6.13, 2.333, 22.394], [8.621, 9.355, 20.131], [7.595, 2.331, 23.786], [9.796, 2.25, 18.571], [2.208, 4.143, 20.265], [0.877, 5.833, 22.397], [0.877, 9.338, 22.393], [0.88, 2.336, 22.403], [8.853, 9.346, 22.196], [3.641, 7.587, 24.152], [4.907, 3.935, 16.962], [7.454, 0.55, 20.354], [7.094, 6.012, 18.715], [6.447, 4.079, 24.216], [3.604, 9.348, 22.197], [0.76, 0.616, 18.889], [5.148, 4.071, 14.182], [3.639, 4.085, 24.163], [5.017, 7.582, 22.687], [7.6, 5.83, 23.785], [8.877, 5.084, 14.716], [1.202, 7.586, 24.205], [8.855, 2.334, 22.204], [5.011, 0.584, 22.686], [6.167, 4.207, 18.634], [4.482, 1.866, 18.338], [5.773, 0.242, 16.837], [10.261, 0.586, 22.688], [4.719, 0.666, 20.588], [3.53, 5.503, 16.657], [3.22, 9.319, 20.116], [6.452, 7.581, 24.212], [3.339, 5.783, 20.055], [5.936, 0.473, 18.95], [7.6, 9.335, 23.782], [3.341, 2.342, 20.011], [0.552, 7.929, 16.61], [1.848, 2.377, 18.565], [2.349, 5.833, 23.782], [6.127, 9.333, 22.397], [2.348, 2.335, 23.791], [8.887, 4.085, 24.159], [7.416, 7.672, 20.396], [1.195, 0.583, 24.215], [2.617, 4.243, 15.369], [7.512, 4.105, 20.249], [2.212, 0.61, 20.349], [10.006, 4.113, 20.461], [8.886, 0.583, 24.161], [7.224, 9.257, 18.527], [4.781, 4.035, 20.291], [8.607, 5.891, 20.125], [6.444, 0.584, 24.211], [8.442, 7.391, 16.395], [3.637, 0.586, 24.159], [1.199, 4.087, 24.217], [10.264, 7.586, 22.684], [8.499, 2.323, 20.115], [0.657, 7.718, 18.69], [10.263, 4.083, 22.691], [4.73, 7.453, 20.557], [8.854, 5.836, 22.2], [8.891, 7.587, 24.153], [3.607, 5.831, 22.2], [2.348, 9.338, 23.781], [3.604, 2.338, 22.205], [5.012, 4.08, 22.691], [5.867, 7.8, 17.062], [6.128, 5.829, 22.4], [0.674, 4.03, 18.729], [2.178, 7.471, 20.091], [7.025, 2.26, 18.516], [7.361, 8.914, 16.343], [9.99, 0.617, 20.562], [1.938, 7.575, 13.081], [5.21, 1.95, 16.34], [1.939, 9.41, 18.494], [9.044, 5.443, 16.441], [8.656, 0.147, 12.526], [7.251, 4.865, 12.096], [10.438, 4.134, 16.796], [9.353, 2.061, 14.272], [0.764, 9.598, 15.798], [2.455, 9.314, 15.056], [3.53, 3.383, 14.026], [9.986, 7.596, 20.525], [4.618, 6.015, 18.453], [2.094, 5.609, 18.099], [5.966, 7.642, 18.946], [0.627, 0.671, 16.758], [7.474, 3.57, 13.696], [8.949, 2.053, 16.452], [6.825, 2.311, 15.576], [4.394, 8.556, 13.478], [3.913, 1.729, 14.97], [7.779, 4.27, 17.087], [9.912, 5.98, 18.526], [4.718, 9.266, 18.866]]}, "notes_on_the_results": {"known_limit": "Where our DFT code holds a lanthanide's 4f shell in the core, it uses pslibrary's PAW files with an added f projector. That projector was set by agreement with VASP, so a repeat in VASP isn't wholly independent. "}, "run_times": ["melt and quench of 2 cells with the learned potential PET-MAD, 64 runs (170 atoms): 2,602 to 6,623 s each on 4 vCPUs (AMD EPYC, Intel Xeon).", "r²SCAN relaxation in our DFT code, 128 runs (170 atoms): 112 to 731 s each on 16 vCPUs (AMD EPYC, Intel Xeon).", "HSE06 single point in our DFT code, 4 runs (170 atoms): 587 to 910 s each on 16 vCPUs (AMD EPYC, Intel Xeon)."]}